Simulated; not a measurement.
{"property": "how strain changes a hop's barrier", "host": "fcc Pt", "formula": "Pt", "defect": "Cu on a site of Pt paired with a vacancy of Pt", "symbol": "Cu_Pt–v_Pt", "method": "Plane-wave PAW DFT, in a supercell of 108 sites with 4×4×4 k-points, Methfessel–Paxton smearing of 0.2 eV and the defect's own symmetry, at 0 K and without vibrations, dispersion or spin–orbit coupling. The starts are the lowest form and the highest saddle of the lowest path for long-range travel that a search with elastic bands had found in r²SCAN, without strain and with an older build. That path keeps the vacancy within 4.0 Å of the guest. PBEsol relaxed the atoms to 0.005 eV/Å without strain, and to 0.01 at each strain of the series. The saddle, to twice those forces, came from a minimum-mode search on 2×2×2 k-points that tested its curvature and order once but not its ends, and was mostly followed by relaxations across that mode and our own Newton steps along it. r²SCAN and RPBE each moved the atoms again, without strain. Each method has its own lattice and elastic constants, and its cutoff's middle is 390 eV in PBEsol, 570 eV in r²SCAN and 390 eV in RPBE. Each relaxed cell was searched for lower electronic states of that symmetry. A strained one starts from the unstrained structure and magnetic order, so another form may come lower under strain. Dipoles come from the stress less the perfect supercell's, averaged over the defect's own symmetry.", "known_error": "This kind missed its check against measurements. The main methods missed five measured migration volumes, all small and four of them in metals, by 93% of their mean size on average, and one in its sign. PBEsol came within 15% on average of ten activation volumes of diffusion in Cu, Ag, Au and Al, but those are mostly the vacancy's formation. Five interstitials' anisotropies at rest in bcc metals came within 4% on average, though four were measured only as one range. No compound or saddle's anisotropy was checked. The k-mesh suits the barrier and the migration volume, in which its error mostly cancels, but is coarse for each state's own relaxation volume and dipole. ", "definitions": "Strain and stress are positive in tension. The conventional cell's a lies along x and its b in the plane of x and y, and tensors are listed as xx, yy, zz, yz, xz and xy. The elastic dipole is minus the formation energy's slope in the strain, with the atoms' chemical potentials fixed. The relaxation volume is that energy's slope in the pressure, where 1 Å³ is 6.24 meV/GPa. It's the crystal's change of volume at a fixed number of sites. An atom's listed neighbours are only its nearest, and may leave out bonds that are over about a tenth longer. So these volumes and the series leave out the new site that a vacancy's atom may take elsewhere, which its formation volume and enthalpy would include. The barrier is the saddle's energy over the lowest form's, which needn't lie beside it, and leaves out the defect's formation. The migration dipole is the saddle's less the mean over the lowest form's orientations, and a positive migration volume means that pressure raises the barrier. Under biaxial strain the crystal is a film on the named plane with a free face, and under uniaxial stress a bar along the named direction with free sides, both by linear elasticity. Planes or directions that are alike in PBEsol are listed apart where another method tells them apart. They may be alike only by chance. Otherwise that method's state has less symmetry, or a slight distortion was averaged away in PBEsol, and then which of them is singled out is arbitrary. Slopes are for the printed orientation under each equivalent plane or direction. The series takes at each sign the one that lowers the energy most, as if the defect could turn, and does so for the form and the saddle separately, so it gives the easiest copy of this hop, which needn't be enough for long-range travel. The barrier's slopes hold only while a strain splits the lowest form's orientations by less than kT.", "notes": ["Another form lay within 0.15 eV of the lowest, and could fall below it under strain.", "Another path's top lay within 0.15 eV of this saddle, and could come lower under strain.", "r²SCAN has no value for the lowest form, since the perfect supercell fell into another electronic state.", "r²SCAN has no value for the saddle, since the perfect supercell fell into another electronic state."], "host_crystal": {"space_group": "Fm-3m", "a_b_c_Å": {"PBEsol": [3.918, 3.918, 3.918], "r²SCAN": [3.94, 3.94, 3.94], "RPBE": [3.992, 3.992, 3.992]}, "volume_per_atom_Å3": {"PBEsol": 15.03, "r²SCAN": 15.29, "RPBE": 15.91}, "bulk_modulus_GPa": {"PBEsol": 288, "r²SCAN": 272, "RPBE": 231}, "elastic_constants_in_PBEsol_GPa": {"C11": 359, "C12": 253, "C44": 76}}, "lowest_form": {"structure_in_PBEsol": {"point_group_within_0.04_Å": "4mm", "in_words": "One Cu has 12 Pt at 2.71 to 2.74 Å, and lies on a site of Pt, which in the perfect crystal has 12 neighbours at a mean 2.77 Å. A site of Pt, which in the perfect crystal has 12 neighbours at a mean 2.77 Å, is empty, with 12 Pt at 2.69 to 2.70 Å from its middle.", "nearest_atoms_Å": ["Cu 1.95 0.00 0.00", "Pt -1.94 1.90 1.90", "Pt -1.94 -1.90 1.90", "Pt -1.94 1.90 -1.90", "Pt -1.94 -1.90 -1.90", "Pt -0.02 1.89 0.00", "Pt -0.02 0.00 1.89", "Pt -3.86 1.91 0.00", "Pt -3.86 0.00 1.91", "Pt -0.02 -1.89 0.00", "Pt -0.02 0.00 -1.89", "Pt -3.86 -1.91 0.00", "Pt -3.86 0.00 -1.91", "Pt 1.94 1.92 1.92", "Pt 1.94 -1.92 1.92", "Pt 1.94 1.92 -1.92", "Pt 1.94 -1.92 -1.92", "Pt 3.90 1.93 0.00", "Pt 3.90 0.00 1.93", "Pt 3.90 -1.93 0.00"]}, "Bader_charges_and_volumes_in_PBEsol": "Cu +0.43 e and 10.0 Å³", "elastic_dipole_eV": {"PBEsol": [-17.9, -17.7, -17.7, 0.0, 0.0, 0.0], "RPBE": [-14.6, -14.3, -14.3, 0.0, 0.0, 0.0]}, "relaxation_volume_Å3": {"PBEsol": -9.9, "RPBE": -10.0}}, "saddle": {"structure_in_PBEsol": {"point_group_within_0.04_Å": "m", "in_words": "One Cu has 10 Pt at 2.46 to 2.78 Å, and lies 0.22 Å from a site of Pt, which in the perfect crystal has 12 neighbours at a mean 2.77 Å. One Pt lies between the sites, with 1 Cu at 2.46 Å, 3 Pt at 2.52 to 2.60 Å and 2 Pt at 2.82 Å. A site of Pt, which in the perfect crystal has 12 neighbours at a mean 2.77 Å, is empty, with 10 Pt at 2.61 to 2.90 Å and 1 Cu at 2.95 Å from its middle. A second has the same distances.", "nearest_atoms_Å": ["Cu -1.60 -0.75 0.75", "Pt 0.48 0.19 -0.19", "Pt -1.52 1.27 -1.27", "Pt 2.68 -0.72 0.72", "Pt 2.60 1.24 -1.24", "Pt 0.55 -0.62 2.51", "Pt -3.36 -0.70 2.67", "Pt 0.55 -2.51 0.62", "Pt -3.36 -2.67 0.70", "Pt 0.56 1.18 -3.10", "Pt 0.56 3.10 -1.18", "Pt 0.56 3.13 2.58", "Pt -1.36 -2.62 2.62", "Pt 0.56 -2.58 -3.13", "Pt -3.38 1.25 0.71", "Pt -3.38 -0.71 -1.25", "Pt -1.38 1.22 2.57", "Pt -1.38 -2.57 -1.22", "Pt -1.38 3.15 0.69", "Pt -1.38 -0.69 -3.15"]}, "Bader_charges_and_volumes_in_PBEsol": "Cu +0.39 e and 9.9 Å³; Pt -0.01 e and 18.0 Å³", "elastic_dipole_eV": {"PBEsol": [-8.3, -17.0, -17.0, 0.6, 0.6, -0.6], "RPBE": [-6.3, -13.4, -13.4, 0.8, 0.4, -0.4]}, "relaxation_volume_Å3": {"PBEsol": -7.9, "RPBE": -7.7}}, "hop": {"largest_moves_between_its_ends": "Pt by (0.0, 1.9, 1.9) Å", "barrier_eV": {"PBEsol": 1.35, "RPBE": 1.17}, "migration_dipole_eV": {"PBEsol": [9.5, 0.7, 0.7, 0.6, 0.6, -0.6], "RPBE": [8.2, 1.0, 1.0, 0.8, 0.4, -0.4]}, "migration_volume_Å3": {"PBEsol": 2.0, "RPBE": 2.4}, "slopes_of_the_barrier": {"meV_per_%_of_biaxial_strain": {"(1 1 1), (1 -1 -1)": {"PBEsol": -19, "RPBE": -13}, "(1 1 -1)": {"PBEsol": -57, "RPBE": -51}, "(1 -1 1)": {"PBEsol": -19, "RPBE": -24}}, "meV_per_%_of_strain_under_uniaxial_stress": {"[1 0 0]": {"PBEsol": -89, "RPBE": -73}, "[0 1 0], [0 0 1]": {"PBEsol": 35, "RPBE": 28}}}, "classical_rates_with_an_assumed_prefactor_of_1e13_per_s": {"at_400_°C": {"log10_of_hops_per_s": {"PBEsol": 2.9, "RPBE": 4.3}, "factor_at_1_GPa_of_pressure": {"PBEsol": 0.8, "RPBE": 0.78}, "range_of_the_methods_in_decades": 1.4}}}, "agreement_of_the_methods": "Each of the defect's volumes and slopes has 2 methods. Of the 8 that aren't close to zero, they agree on every sign, and their range is a median 16% of the largest size.", "series_in_PBEsol": {"hydrostatic_pressure": {"volume_change_%": [-1.5, 0.0, 1.5], "pressure_GPa": [4.5, 0.0, -4.13], "lowest_form": {"mean_distance_from_Cu_to_its_12_nearest_Pt_Å": [2.713, 2.728, 2.742], "mean_distance_from_an_empty_site_of_Pt_to_its_neighbours_Å": [2.68, 2.696, 2.712]}, "saddle": {"mean_distance_from_Cu_to_its_8_nearest_Pt_Å": [2.618, 2.632, 2.648], "mean_distance_from_an_empty_site_of_Pt_to_its_neighbours_less_any_that_has_left_its_site_Å": [2.736, 2.751, 2.766]}, "barrier_eV": [1.409, 1.354, 1.3]}, "biaxial_strain_on_(1 1 1)_unless_another_is_named": {"strain_%": [-2.0, -1.0, 0.0, 1.0, 2.0], "stress_GPa": [-8.05, -3.65, 0.0, 3.17, 6.1], "volume_change_per_unit_strain": 0.78, "lowest_form": {"mean_distance_from_Cu_to_its_12_nearest_Pt_Å": [2.712, 2.72, 2.728, 2.735, 2.742], "mean_distance_from_an_empty_site_of_Pt_to_its_neighbours_Å": [2.679, 2.688, 2.696, 2.704, 2.712]}, "saddle": {"plane": ["(1 1 1)", "(1 1 1)", null, "(1 1 -1)", "(1 1 -1)"], "mean_distance_from_Cu_to_its_8_nearest_Pt_Å": [2.629, 2.631, 2.632, 2.641, 2.65], "mean_distance_from_an_empty_site_of_Pt_to_its_neighbours_less_any_that_has_left_its_site_Å": [2.733, 2.742, 2.751, 2.757, 2.763]}, "barrier_eV": [1.338, 1.362, 1.354, 1.295, 1.23]}, "uniaxial_stress_along_[1 0 0]_unless_another_is_named": {"strain_%": [-1.0, 0.0, 1.0], "stress_GPa": [-1.44, 0.0, 1.56], "volume_change_per_unit_strain": 0.17, "lowest_form": {"direction": ["[1 0 0]", null, "[0 1 0]"], "mean_distance_from_Cu_to_its_12_nearest_Pt_Å": [2.725, 2.728, 2.729], "mean_distance_from_an_empty_site_of_Pt_to_its_neighbours_Å": [2.694, 2.696, 2.698]}, "saddle": {"direction": ["[0 1 0]", null, "[1 0 0]"], "mean_distance_from_Cu_to_its_8_nearest_Pt_Å": [2.633, 2.632, 2.638], "mean_distance_from_an_empty_site_of_Pt_to_its_neighbours_less_any_that_has_left_its_site_Å": [2.749, 2.751, 2.752]}, "barrier_eV": [1.317, 1.354, 1.261]}}, "run_times": ["PBEsol relaxation and search for lower states of the perfect supercell, in the DFT code (108 atoms): 98 s on 32 vCPUs (AMD EPYC).", "PBEsol relaxation and search for lower states, in the DFT code (107 atoms): 346 s on 32 vCPUs (AMD EPYC 9755).", "PBEsol relaxations and searches for lower states under strain of the perfect supercell, in the DFT code, 5 runs (108 atoms): 255 to 764 s each on 32 vCPUs (AMD EPYC, AMD EPYC 9755).", "PBEsol relaxations and searches for lower states under strain, in the DFT code, 3 runs (107 atoms): 374 to 3,268 s each on 32 vCPUs (AMD EPYC 9755, Intel Xeon).", "PBEsol saddle search, in the DFT code (107 atoms): 755 s on 32 vCPUs (AMD EPYC 9755).", "PBEsol saddle search and search for lower states, in the DFT code (107 atoms): 579 s on 32 vCPUs (AMD EPYC).", "PBEsol saddle searches and searches for lower states under strain, in the DFT code, 3 runs (107 atoms): 1,479 to 3,206 s each on 32 vCPUs (AMD EPYC 9755).", "r²SCAN relaxation and search for lower states of the perfect supercell, in the DFT code (108 atoms): 297 s on 32 vCPUs (AMD EPYC).", "r²SCAN relaxation and search for lower states, in the DFT code (107 atoms): 4,334 s on 32 vCPUs (Intel Xeon).", "r²SCAN saddle search and search for lower states, in the DFT code (107 atoms): 2,529 s on 32 vCPUs (Intel Xeon).", "RPBE relaxation and search for lower states of the perfect supercell, in the DFT code (108 atoms): 120 s on 32 vCPUs (AMD EPYC).", "RPBE relaxation and search for lower states, in the DFT code (107 atoms): 1,133 s on 32 vCPUs (Intel Xeon).", "RPBE saddle search and search for lower states, in the DFT code (107 atoms): 512 s on 32 vCPUs (Intel Xeon)."]}